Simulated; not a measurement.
{"fragment": "AlCl3", "formula": "AlCl3", "face": "NiAl(100)", "about": "Part of a network of reactions for the thermal atomic layer deposition of NiAl on itself. The slab was cut from the crystal at rev-vdW-DF2's lattice (a = 2.881 Å), and is 8.6 Å thick, with its lowest 57% of atoms held and Al outermost. In rev-vdW-DF2 its surface energy is 26% above that of the lowest face that was tried, (110), at chemical potentials midway between those of the film's equilibria with its two neighbouring solids. In rev-vdW-DF2's tests of this slab with Cl, CO and an adatom, a finer k-mesh than the energies' moved an energy of adsorption by up to 0.02 eV (1.4%), a wider cell (where the site was the same) by 0.007 eV (0.4%), and more held layers by 0.03 eV (1.9%), where the percentages are of those energies' mean size.", "method": "Plane-wave PAW DFT. rev-vdW-DF2 made the structures and vibrations, from starts that learned potentials proposed, and r²SCAN+rVV10, optB88-vdW and RPBE are single points on those structures. optB88-vdW is close kin to rev-vdW-DF2, so their agreement shows little, and RPBE has no dispersion, so it binds large fragments too weakly. A star marks what is adsorbed. Each fragment is alone in its cell on a clean face, where a film that grows is crowded and rough. Energies are electronic, with no zero-point energy unless they say so. The slab is Al48Ni36, with its lowest 48 atoms held, in a cell of 1.00 nm² by 25 Å, with a dipole correction. Its k-mesh is 2×2 shifted for structures and 3×3 shifted for energies, which are extrapolated from a Gaussian smearing of 0.2 eV. Each energy had a search for lower electronic states. rev-vdW-DF2's also tested for a magnet, and the other methods have spin only where it found one. Free molecules and solids were relaxed in rev-vdW-DF2 too, in cells and meshes of their own, and each method has one cutoff for them and the slab. Atoms count as bonded within 1.22 times the sum of their covalent radii plus 0.1 Å, and hollows of different stacking aren't told apart. Wavenumbers are with the slab held still, so by the reduced mass the stretch of a bond to one of its atoms is too low, by up to about half where that atom is much the lighter.", "search": "The learned potential PET-MAD relaxed 112 starts, which were made by bringing the free molecule down onto the face, and as that could put its centre on the slab, 48 more that were docked. It then tried 64 changes to the lowest. Another learned potential relaxed 144 more starts. DFT relaxed 4 of the proposed structures.", "known_errors": ["Against 9 binding energies of H, O and small molecules on Ru, Rh and Ir, derived from measurements, the mean absolute error was 0.33 eV (29% of the mean size) in rev-vdW-DF2, 0.49 (43%) in r²SCAN+rVV10, 0.33 (29%) in optB88-vdW and 0.29 (25%) in RPBE. In rev-vdW-DF2, all of them were too strong. RPBE's error is mostly that of NH₃ and two alkanes, which it binds too weakly or not at all. In rev-vdW-DF2, 7 differences between them of over 0.2 eV (0.61 on average) were 25% off, and 100% had the right sign. So rev-vdW-DF2 missed our pass mark (0.2 eV and 25%, with differences under 50% off and 85% right in sign). Trends between faces are barely tested. No measured case had a halogen, a precursor or a large ligand, or was on Mo or a compound.", "In all 26 whole reactions that were checked against tabulated enthalpies (of metal halides, carbonyls and RuO₄), all four methods put the way from the gaseous precursor to the film too far uphill, by a mean 1.6 to 1.9 eV a molecule (47% to 57% of the mean size). Their spread doesn't show this error, and how it's shared among the steps is unknown.", "A random 75 early fragments were searched again, about three times as hard and from another seed. In rev-vdW-DF2 that found a state over 0.1 eV lower (3% of a mean formation energy) in 6 of them, by at most 0.8 eV. The larger ones among them had had about 50 to 65 starts on PET-MAD, where later ones have 112."], "first_starts_that_became_something_else_on_PET-MAD": {"AlCl2* + Cl*": 2}, "adsorption_energy_eV": {"reaction": "AlCl3(g) → AlCl3*", "rev-vdW-DF2": -2.74, "r²SCAN+rVV10": -2.91, "optB88-vdW": -2.8, "RPBE": -1.88, "range": "1.03 eV, 40% of their mean size (0.17 eV without RPBE)", "signs": "agree"}, "formation_energy_eV": {"reaction": "Al(solid) + 3 HCl(g) → AlCl3* + 1.5 H2(g)", "rev-vdW-DF2": -5.74, "r²SCAN+rVV10": -6.03, "optB88-vdW": -6.09, "RPBE": -4.77, "range": "1.32 eV, 23% of their mean size (0.35 eV without RPBE)", "signs": "agree"}, "desorption": {"about": "Whole, by detailed balance with an ideal gas, assuming that every collision sticks with no barrier, on 15 sites a nm². It may react sooner. The adsorbate's atoms vibrate harmonically on a rigid slab, with imaginary modes and those under 50 cm⁻¹ raised to that, which understates the entropy of what is loosely bound.", "°C": [200, 300, 400], "rev-vdW-DF2_zero_point_change_on_adsorbing_eV": 0.01, "free_energy_of_adsorption_at_10_Pa_eV": {"rev-vdW-DF2": [-1.49, -1.24, -1.0], "r²SCAN+rVV10": [-1.66, -1.41, -1.17], "optB88-vdW": [-1.55, -1.31, -1.06], "RPBE": [-0.63, -0.38, -0.14]}, "log10_rate_constant_per_s": {"rev-vdW-DF2": [-12.0, -7.1, -3.7], "r²SCAN+rVV10": [-13.8, -8.6, -5.0], "optB88-vdW": [-12.7, -7.7, -4.2], "RPBE": [-2.9, 0.4, 2.7], "range": [10.9, 9.0, 7.7], "range_without_RPBE": [1.8, 1.5, 1.3]}}, "in_rev-vdW-DF2": {"bonded": "Al to 1 Al; Cl to 1 Al (×2)", "bonds_to_the_slab_Å": {"Al1–Al(s)": [2.52], "Cl2–Al(s)": [2.35], "Cl4–Al(s)": [2.35]}, "own_bonds_Å": {"Al1–Cl2": 2.37, "Al1–Cl3": 2.12, "Al1–Cl4": 2.37}, "bader_charge_e": -1.4, "bader_charges_e": {"Al1": 1.17, "Cl2": -0.88, "Cl3": -0.81, "Cl4": -0.88}, "work_function_eV": {"clean": 4.22, "with_it": 4.9}, "largest_move_of_a_slab_atom_Å": 0.11, "wavenumbers_cm-1": "49 50 63 80 119 123 186 189 205 291 298 526", "poses_and_their_eV_above_it_on_the_structures_mesh": [["Al to 1 Al; Cl to 1 Al (×2)", 0.0], ["Al to 1 Al; Cl to 1 Al (×2)", 0.25], ["Al to 2 Al; Cl to 1 Al (×2)", 0.27], ["Al to 4 Al and 1 Ni; Cl to 1 Al (×3)", 0.48]], "structure_Å": "Al1 0.00 0.00 2.45; Cl2 -2.10 1.10 2.39; Cl3 0.16 -0.78 4.41; Cl4 1.50 1.83 2.39; Al(s) 0.14 -0.71 0.04; Al(s) -2.25 0.98 0.05; Al(s) 1.68 1.77 0.04"}, "run_times": ["a search for a fragment's poses with the learned potential PET-MAD (88 atoms): 577 s on 16 vCPUs (AMD EPYC).", "relaxations with a learned potential, and not DFT (88 atoms): 22 s on one shared H100.", "rev-vdW-DF2 relaxation of a slab, 5 runs (84 to 88 atoms): 45 to 87 s each on 16 vCPUs (AMD EPYC, Intel Xeon).", "rev-vdW-DF2 single point on a slab, with a search for lower electronic states, 3 runs (84 to 88 atoms): 25 to 516 s each on 16 vCPUs (AMD EPYC, Intel Xeon).", "r²SCAN+rVV10 single point on a slab, with a search for lower electronic states, 2 runs (84 to 88 atoms): 214 to 603 s each on 16 vCPUs (Intel Xeon).", "optB88-vdW single point on a slab, with a search for lower electronic states, 2 runs (84 to 88 atoms): 31 to 37 s each on 16 vCPUs (AMD EPYC).", "RPBE single point on a slab, with a search for lower electronic states, 2 runs (84 to 88 atoms): 29 to 58 s each on 16 vCPUs (Intel Xeon).", "rev-vdW-DF2 force constants of an adsorbate by finite differences in the DFT code (88 atoms): 305 s on 16 vCPUs (AMD EPYC)."]}